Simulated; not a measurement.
{"series": "CHNH* → HCN* + H*, on the clean faces of conductors", "what_changes": "the face", "about": "These values are gathered from the members' own records, and the series may have further members that aren't given here. A pair of members is compared in the methods that have both. The methods disagree on it if two put it in opposite orders, each by more than any stated margin, and it's otherwise too close to tell if one is within that margin. Signs are counted likewise. A percentage is null where the mean size is within the margin. Agreement between methods doesn't show that they're right.", "quantities": [{"quantity": "the reaction's energy, in eV", "methods_and_checks": ["Plane-wave PAW DFT. rev-vdW-DF2 made the structures and vibrations, from starts that learned potentials proposed, and r²SCAN+rVV10, optB88-vdW and RPBE are single points on those structures. optB88-vdW is close kin to rev-vdW-DF2, so their agreement shows little, and RPBE has no dispersion, so it binds large fragments too weakly. A star marks what is adsorbed. Each fragment is alone in its cell on a clean face, where a film that grows is crowded and rough. Energies are electronic, with no zero-point energy unless they say so. Against 9 binding energies of H, O and small molecules on Ru, Rh and Ir, derived from measurements, the mean absolute error was 0.33 eV (29% of the mean size) in rev-vdW-DF2, 0.49 (43%) in r²SCAN+rVV10, 0.33 (29%) in optB88-vdW and 0.29 (25%) in RPBE. In rev-vdW-DF2, all of them were too strong. RPBE's error is mostly that of NH₃ and two alkanes, which it binds too weakly or not at all. In rev-vdW-DF2, 7 differences between them of over 0.2 eV (0.61 on average) were 25% off, and 100% had the right sign. So rev-vdW-DF2 missed our pass mark (0.2 eV and 25%, with differences under 50% off and 85% right in sign). Trends between faces are barely tested. No measured case had a halogen, a precursor or a large ligand, or was on Mo or a compound."], "members": [{"member": "Al₃Sc(111)", "rev-vdW-DF2": 0.17, "r²SCAN+rVV10": 0.12, "optB88-vdW": 0.08, "RPBE": 0.35}, {"member": "Al₃Ta(110)", "rev-vdW-DF2": 0.49, "r²SCAN+rVV10": 0.56, "optB88-vdW": 0.51, "RPBE": 0.82}, {"member": "Al₃Ti(110)", "rev-vdW-DF2": -0.06, "r²SCAN+rVV10": -0.01, "optB88-vdW": -0.1, "RPBE": 0.18}, {"member": "C49-TiSi₂(021)", "rev-vdW-DF2": -0.19, "r²SCAN+rVV10": -0.15, "optB88-vdW": -0.18, "RPBE": 0.06}, {"member": "C54-TiSi₂(111)", "rev-vdW-DF2": 0.25, "r²SCAN+rVV10": 0.39, "optB88-vdW": 0.2, "RPBE": 0.53}, {"member": "C54-TiSi₂(131)", "note": "HCN* moves an atom of the slab by 0.87 Å, so it doesn't simply lie on the face as that was cut.", "rev-vdW-DF2": 0.35, "r²SCAN+rVV10": 0.46, "optB88-vdW": 0.25, "RPBE": 0.44}, {"member": "Co(0001)", "rev-vdW-DF2": -0.36, "r²SCAN+rVV10": -0.39, "optB88-vdW": -0.33, "RPBE": -0.32}, {"member": "CoAl(110)", "rev-vdW-DF2": -0.44, "r²SCAN+rVV10": -0.59, "optB88-vdW": -0.4, "RPBE": -0.33}, {"member": "CoSi(100)", "rev-vdW-DF2": 0.55, "r²SCAN+rVV10": 0.51, "optB88-vdW": 0.56, "RPBE": 0.59}, {"member": "CoSi₂(110)", "rev-vdW-DF2": 0.56, "r²SCAN+rVV10": 0.35, "optB88-vdW": 0.67, "RPBE": 0.73}, {"member": "CoSi₂(111)", "rev-vdW-DF2": 0.26, "r²SCAN+rVV10": 0.23, "optB88-vdW": 0.26, "RPBE": 0.24}, {"member": "CsCl-type RuSi(110)", "rev-vdW-DF2": 0.6, "r²SCAN+rVV10": 0.58, "optB88-vdW": 0.55, "RPBE": 0.48}, {"member": "Cu(111)", "rev-vdW-DF2": 0.31, "r²SCAN+rVV10": 0.35, "optB88-vdW": 0.26, "RPBE": 0.12}, {"member": "D0₂₃-ZrAl₃(110)", "rev-vdW-DF2": 0.13, "r²SCAN+rVV10": 0.21, "optB88-vdW": 0.1, "RPBE": 0.2}, {"member": "HfN(100)", "rev-vdW-DF2": 0.09, "r²SCAN+rVV10": -0.16, "optB88-vdW": -0.03, "RPBE": 0.04}, {"member": "HfSi(210)", "rev-vdW-DF2": 0.23, "r²SCAN+rVV10": 0.2, "optB88-vdW": 0.28, "RPBE": 0.36}, {"member": "Ir(111)", "rev-vdW-DF2": 0.46, "r²SCAN+rVV10": 0.4, "optB88-vdW": 0.53, "RPBE": 0.54}, {"member": "IrAl(110)", "rev-vdW-DF2": 0.28, "r²SCAN+rVV10": 0.19, "optB88-vdW": 0.33, "RPBE": 0.34}, {"member": "IrSi(011)", "rev-vdW-DF2": 0.7, "r²SCAN+rVV10": 0.6, "optB88-vdW": 0.78, "RPBE": 0.74}, {"member": "MnP-type RhSi(011)", "rev-vdW-DF2": 0.6, "r²SCAN+rVV10": 0.6, "optB88-vdW": 0.53, "RPBE": 0.51}, {"member": "Mo(110)", "rev-vdW-DF2": -0.67, "r²SCAN+rVV10": -0.73, "optB88-vdW": -0.66, "RPBE": -0.64}, {"member": "Mo(111)", "rev-vdW-DF2": -0.71, "r²SCAN+rVV10": -0.8, "optB88-vdW": -0.68, "RPBE": -0.65}, {"member": "Mo(321)", "rev-vdW-DF2": -0.79, "r²SCAN+rVV10": -0.88, "optB88-vdW": -0.79, "RPBE": -0.81}, {"member": "Mo₃Si(110)", "rev-vdW-DF2": 0.33, "r²SCAN+rVV10": 0.36, "optB88-vdW": 0.38, "RPBE": 0.53}, {"member": "Mo₅Si₃(110)", "rev-vdW-DF2": 0.16, "r²SCAN+rVV10": 0.15, "optB88-vdW": 0.16, "RPBE": 0.2}, {"member": "NbSi₂(10-12)", "rev-vdW-DF2": -0.29, "r²SCAN+rVV10": -0.35, "optB88-vdW": -0.3, "RPBE": -0.16}, {"member": "Ni(111)", "rev-vdW-DF2": -0.24, "r²SCAN+rVV10": -0.28, "optB88-vdW": -0.18, "RPBE": -0.14}, {"member": "NiAl(100)", "rev-vdW-DF2": 0.39, "r²SCAN+rVV10": 0.48, "optB88-vdW": 0.31, "RPBE": 0.5}, {"member": "NiAl(110)", "rev-vdW-DF2": 0.21, "r²SCAN+rVV10": 0.1, "optB88-vdW": 0.22, "RPBE": 0.29}, {"member": "NiSi(010)", "rev-vdW-DF2": 0.29, "r²SCAN+rVV10": 0.2, "optB88-vdW": 0.22, "RPBE": 0.22}, {"member": "NiSi(111)", "rev-vdW-DF2": -0.21, "r²SCAN+rVV10": -0.28, "optB88-vdW": -0.25, "RPBE": -0.2}, {"member": "NiSi₂(111)", "rev-vdW-DF2": 0.39, "r²SCAN+rVV10": 0.39, "optB88-vdW": 0.28, "RPBE": 0.25}, {"member": "Ni₂Al₃(10-11)", "rev-vdW-DF2": 0.19, "r²SCAN+rVV10": 0.25, "optB88-vdW": 0.1, "RPBE": 0.22}, {"member": "Pt(111)", "rev-vdW-DF2": 0.52, "r²SCAN+rVV10": 0.48, "optB88-vdW": 0.54, "RPBE": 0.51}, {"member": "PtSi(011)", "rev-vdW-DF2": -0.03, "r²SCAN+rVV10": -0.11, "optB88-vdW": -0.11, "RPBE": -0.22}, {"member": "Rh(111)", "rev-vdW-DF2": 0.2, "r²SCAN+rVV10": 0.15, "optB88-vdW": 0.22, "RPBE": 0.18}, {"member": "RhAl(110)", "rev-vdW-DF2": 0.13, "r²SCAN+rVV10": 0.04, "optB88-vdW": 0.18, "RPBE": 0.22}, {"member": "Ru(0001)", "rev-vdW-DF2": -0.05, "r²SCAN+rVV10": -0.15, "optB88-vdW": 0.03, "RPBE": 0.04}, {"member": "Ru(10-11)", "rev-vdW-DF2": -0.01, "r²SCAN+rVV10": -0.09, "optB88-vdW": 0.04, "RPBE": 0.04}, {"member": "Ru(10-15)", "rev-vdW-DF2": -0.39, "r²SCAN+rVV10": -0.44, "optB88-vdW": -0.41, "RPBE": -0.37}, {"member": "RuAl(100)", "rev-vdW-DF2": 0.34, "r²SCAN+rVV10": 0.36, "optB88-vdW": 0.35, "RPBE": 0.62}, {"member": "RuAl(110)", "rev-vdW-DF2": -0.33, "r²SCAN+rVV10": -0.47, "optB88-vdW": -0.28, "RPBE": -0.24}, {"member": "ScSi(010)", "rev-vdW-DF2": 0.03, "r²SCAN+rVV10": 0.05, "optB88-vdW": -0.11, "RPBE": -0.19}, {"member": "TaSi₂(10-12)", "rev-vdW-DF2": -0.06, "r²SCAN+rVV10": -0.09, "optB88-vdW": -0.08, "RPBE": 0.02}, {"member": "TiN(100)", "rev-vdW-DF2": 0.96, "r²SCAN+rVV10": 0.84, "optB88-vdW": 0.88, "RPBE": 0.97}, {"member": "TiSi(210)", "rev-vdW-DF2": 0.05, "r²SCAN+rVV10": 0.06, "optB88-vdW": 0.1, "RPBE": 0.24}, {"member": "Ti₅Si₃(0001)", "note": "CHNH* has no spin in r²SCAN+rVV10, which would make the slab a stronger magnet. Its energy includes rev-vdW-DF2's change with spin less the clean slab's, of -0.01 eV. CHNH* had the program's warning on its electronic state: unconfirmed state. HCN* has no spin in r²SCAN+rVV10, which would make the slab a stronger magnet. Its energy includes rev-vdW-DF2's change with spin less the clean slab's, of -0.01 eV. HCN* had the program's warning on its electronic state: unconfirmed state. H* has no spin in r²SCAN+rVV10, which would make the slab a stronger magnet. Its energy includes rev-vdW-DF2's change with spin less the clean slab's, of -0.03 eV. H* had the program's warning on its electronic state: changed order, unconfirmed state.", "rev-vdW-DF2": -1.72, "r²SCAN+rVV10": -1.82, "optB88-vdW": -1.7, "RPBE": -1.61}, {"member": "W(110)", "rev-vdW-DF2": -0.79, "r²SCAN+rVV10": -0.91, "optB88-vdW": -0.76, "RPBE": -0.78}, {"member": "ZrSi₂(021)", "rev-vdW-DF2": -0.11, "r²SCAN+rVV10": -0.15, "optB88-vdW": -0.13, "RPBE": 0.18}, {"member": "hexagonal MoSi₂(10-11)", "rev-vdW-DF2": 0.03, "r²SCAN+rVV10": -0.07, "optB88-vdW": 0.01, "RPBE": 0.17}, {"member": "tetragonal MoSi₂(110)", "rev-vdW-DF2": 0.34, "r²SCAN+rVV10": 0.42, "optB88-vdW": 0.3, "RPBE": 0.34}, {"member": "tetragonal MoSi₂(112)", "note": "HCN* moves distant atoms of the slab by up to 0.58 Å, so its energy may include a change of the face itself.", "rev-vdW-DF2": -0.45, "r²SCAN+rVV10": -0.51, "optB88-vdW": -0.49, "RPBE": -0.37}, {"member": "tetragonal WSi₂(112)", "note": "HCN* moves distant atoms of the slab by up to 0.54 Å, so its energy may include a change of the face itself.", "rev-vdW-DF2": -0.31, "r²SCAN+rVV10": -0.37, "optB88-vdW": -0.35, "RPBE": -0.17}, {"member": "β-Mo₂N(001)", "rev-vdW-DF2": 0.02, "r²SCAN+rVV10": 0.04, "optB88-vdW": 0.07, "RPBE": 0.1}, {"member": "γ-TiAl(110)", "rev-vdW-DF2": -0.81, "r²SCAN+rVV10": -0.82, "optB88-vdW": -0.86, "RPBE": -0.72}, {"member": "δ-Ni₂Si(100)", "rev-vdW-DF2": 0.42, "r²SCAN+rVV10": 0.41, "optB88-vdW": 0.47, "RPBE": 0.46}, {"member": "ε-TaN(10-11)", "rev-vdW-DF2": -0.45, "r²SCAN+rVV10": -0.49, "optB88-vdW": -0.46, "RPBE": -0.34}, {"member": "η₂-CuAl(001)", "rev-vdW-DF2": 0.7, "r²SCAN+rVV10": 0.89, "optB88-vdW": 0.58, "RPBE": 0.7}, {"member": "θ-CuAl₂(001)", "note": "HCN* moves distant atoms of the slab by up to 0.57 Å, so its energy may include a change of the face itself.", "rev-vdW-DF2": 0.57, "r²SCAN+rVV10": 0.79, "optB88-vdW": 0.4, "RPBE": 0.63}, {"member": "θ-CuAl₂(101)", "rev-vdW-DF2": 0.07, "r²SCAN+rVV10": 0.15, "optB88-vdW": 0.03, "RPBE": 0.34}], "agreement": {"margin": 0.05, "all methods but RPBE": {"on_each_member's_sign": {"agree": 49, "disagree": 1, "too_close_to_tell": 10}, "on_each_pair's_order": {"agree": 1481, "disagree": 65, "too_close_to_tell": 224}}, "all methods": {"on_each_member's_sign": {"agree": 46, "disagree": 5, "too_close_to_tell": 9}, "on_each_pair's_order": {"agree": 1385, "disagree": 135, "too_close_to_tell": 250}}, "r²SCAN+rVV10 against rev-vdW-DF2": {"on_each_member's_sign": {"agree": 50, "disagree": 1, "too_close_to_tell": 9}, "on_each_pair's_order": {"agree": 1550, "disagree": 19, "too_close_to_tell": 201}, "mean_difference": -0.0275, "mean_absolute_difference_as_percent_of_the_mean_size": 19.9, "mean_absolute_difference_in_changes_between_members_as_percent_of_their_mean_size": 18.7}, "optB88-vdW against rev-vdW-DF2": {"on_each_member's_sign": {"agree": 51, "disagree": 0, "too_close_to_tell": 9}, "on_each_pair's_order": {"agree": 1562, "disagree": 13, "too_close_to_tell": 195}, "mean_difference": -0.013, "mean_absolute_difference_as_percent_of_the_mean_size": 13.7, "mean_absolute_difference_in_changes_between_members_as_percent_of_their_mean_size": 13.6}, "RPBE against rev-vdW-DF2": {"on_each_member's_sign": {"agree": 48, "disagree": 3, "too_close_to_tell": 9}, "on_each_pair's_order": {"agree": 1467, "disagree": 65, "too_close_to_tell": 238}, "mean_difference": 0.068, "mean_absolute_difference_as_percent_of_the_mean_size": 29.1, "mean_absolute_difference_in_changes_between_members_as_percent_of_their_mean_size": 25.4}}}, {"quantity": "the barrier, as the rise from the reactants to the highest of them, the top and the products, in eV", "methods_and_checks": ["Plane-wave PAW DFT. rev-vdW-DF2 made the structures and vibrations, from starts that learned potentials proposed, and r²SCAN+rVV10, optB88-vdW and RPBE are single points on those structures. optB88-vdW is close kin to rev-vdW-DF2, so their agreement shows little, and RPBE has no dispersion, so it binds large fragments too weakly. A star marks what is adsorbed. Each fragment is alone in its cell on a clean face, where a film that grows is crowded and rough. Energies are electronic, with no zero-point energy unless they say so. Against 15 barriers of small molecules on Ru, Rh, Ir and NiAl, derived from measurements (three are those of functionals that match molecular beams, one of them RPBE), the mean absolute error was 0.41 eV (46% of the mean size) in rev-vdW-DF2, 0.50 (55%) in r²SCAN+rVV10, 0.35 (39%) in optB88-vdW and 0.16 (18%) in RPBE. On average rev-vdW-DF2 put the 7 from the gas 0.56 eV (77%) too low, the 5 splittings on the surface 0.29 eV (31%) too low and the 3 recombinations 0.28 eV (22%) too high. In rev-vdW-DF2, 29 differences between them of over 0.2 eV (0.87 on average) were 58% off, and 86% had the right sign. So rev-vdW-DF2 missed our pass mark (0.2 eV and 25%, with differences under 50% off and 85% right in sign). RPBE met it. Trends between faces are barely tested. No measured case had a halogen, a precursor or a large ligand, or was on Mo or a silicide."], "members": [{"member": "Al₃Sc(111)", "rev-vdW-DF2": 1.2, "r²SCAN+rVV10": 1.29, "optB88-vdW": 1.2, "RPBE": 1.23}, {"member": "Al₃Ta(110)", "rev-vdW-DF2": 1.47, "r²SCAN+rVV10": 1.56, "optB88-vdW": 1.53, "RPBE": 1.84}, {"member": "Al₃Ti(110)", "rev-vdW-DF2": 1.03, "r²SCAN+rVV10": 1.12, "optB88-vdW": 1.05, "RPBE": 1.12}, {"member": "C49-TiSi₂(021)", "rev-vdW-DF2": 0.81, "r²SCAN+rVV10": 0.92, "optB88-vdW": 0.87, "RPBE": 1.05}, {"member": "C54-TiSi₂(111)", "rev-vdW-DF2": 1.2, "r²SCAN+rVV10": 1.29, "optB88-vdW": 1.2, "RPBE": 1.21}, {"member": "C54-TiSi₂(131)", "note": "HCN* moves an atom of the slab by 0.87 Å, so it doesn't simply lie on the face as that was cut.", "rev-vdW-DF2": 1.05, "r²SCAN+rVV10": 1.13, "optB88-vdW": 1.08, "RPBE": 1.06}, {"member": "Co(0001)", "rev-vdW-DF2": 1.14, "r²SCAN+rVV10": 1.29, "optB88-vdW": 1.19, "RPBE": 1.17}, {"member": "CoAl(110)", "note": "The top has a moment, but r²SCAN+rVV10 would make the whole slab a magnet. So that method ran without spin, and its energy includes rev-vdW-DF2's change with spin, of -0.01 eV. The top has a moment in RPBE that differs from rev-vdW-DF2's by over 2 μB, so that energy may include the slab's own magnetism.", "rev-vdW-DF2": 1.3, "r²SCAN+rVV10": 1.32, "optB88-vdW": 1.34, "RPBE": 1.27}, {"member": "CoSi(100)", "rev-vdW-DF2": 1.56, "r²SCAN+rVV10": 1.62, "optB88-vdW": 1.58, "RPBE": 1.7}, {"member": "CoSi₂(110)", "rev-vdW-DF2": 1.32, "r²SCAN+rVV10": 1.39, "optB88-vdW": 1.38, "RPBE": 1.44}, {"member": "CoSi₂(111)", "rev-vdW-DF2": 1.38, "r²SCAN+rVV10": 1.51, "optB88-vdW": 1.4, "RPBE": 1.45}, {"member": "CsCl-type RuSi(110)", "rev-vdW-DF2": 1.43, "r²SCAN+rVV10": 1.41, "optB88-vdW": 1.48, "RPBE": 1.62}, {"member": "Cu(111)", "rev-vdW-DF2": 1.37, "r²SCAN+rVV10": 1.46, "optB88-vdW": 1.38, "RPBE": 1.28}, {"member": "D0₂₃-ZrAl₃(110)", "rev-vdW-DF2": 1.24, "r²SCAN+rVV10": 1.34, "optB88-vdW": 1.25, "RPBE": 1.28}, {"member": "HfN(100)", "rev-vdW-DF2": 1.4, "r²SCAN+rVV10": 1.3, "optB88-vdW": 1.38, "RPBE": 1.45}, {"member": "HfSi(210)", "rev-vdW-DF2": 1.33, "r²SCAN+rVV10": 1.43, "optB88-vdW": 1.39, "RPBE": 1.4}, {"member": "Ir(111)", "rev-vdW-DF2": 1.34, "r²SCAN+rVV10": 1.4, "optB88-vdW": 1.45, "RPBE": 1.46}, {"member": "IrAl(110)", "rev-vdW-DF2": 1.47, "r²SCAN+rVV10": 1.55, "optB88-vdW": 1.49, "RPBE": 1.43}, {"member": "IrSi(011)", "rev-vdW-DF2": 1.65, "r²SCAN+rVV10": 1.74, "optB88-vdW": 1.72, "RPBE": 1.73}, {"member": "MnP-type RhSi(011)", "rev-vdW-DF2": 1.43, "r²SCAN+rVV10": 1.52, "optB88-vdW": 1.46, "RPBE": 1.47}, {"member": "Mo(110)", "rev-vdW-DF2": 1.07, "r²SCAN+rVV10": 1.13, "optB88-vdW": 1.11, "RPBE": 1.08}, {"member": "Mo(111)", "rev-vdW-DF2": 0.84, "r²SCAN+rVV10": 0.88, "optB88-vdW": 0.92, "RPBE": 0.95}, {"member": "Mo(321)", "rev-vdW-DF2": 1.13, "r²SCAN+rVV10": 1.26, "optB88-vdW": 1.2, "RPBE": 1.29}, {"member": "Mo₃Si(110)", "rev-vdW-DF2": 1.38, "r²SCAN+rVV10": 1.51, "optB88-vdW": 1.38, "RPBE": 1.39}, {"member": "Mo₅Si₃(110)", "rev-vdW-DF2": 1.32, "r²SCAN+rVV10": 1.43, "optB88-vdW": 1.33, "RPBE": 1.33}, {"member": "NbSi₂(10-12)", "note": "The top moves an atom of the slab by 1.16 Å, so it doesn't simply lie on the face as that was cut.", "rev-vdW-DF2": 0.97, "r²SCAN+rVV10": 1.0, "optB88-vdW": 0.96, "RPBE": 1.07}, {"member": "Ni(111)", "rev-vdW-DF2": 1.19, "r²SCAN+rVV10": 1.24, "optB88-vdW": 1.28, "RPBE": 1.27}, {"member": "NiAl(100)", "rev-vdW-DF2": 2.07, "r²SCAN+rVV10": 2.25, "optB88-vdW": 2.05, "RPBE": 2.05}, {"member": "NiAl(110)", "rev-vdW-DF2": 1.42, "r²SCAN+rVV10": 1.5, "optB88-vdW": 1.42, "RPBE": 1.46}, {"member": "NiSi(010)", "rev-vdW-DF2": 1.24, "r²SCAN+rVV10": 1.3, "optB88-vdW": 1.24, "RPBE": 1.26}, {"member": "NiSi(111)", "rev-vdW-DF2": 1.44, "r²SCAN+rVV10": 1.57, "optB88-vdW": 1.42, "RPBE": 1.28}, {"member": "NiSi₂(111)", "rev-vdW-DF2": 1.49, "r²SCAN+rVV10": 1.53, "optB88-vdW": 1.53, "RPBE": 1.59}, {"member": "Ni₂Al₃(10-11)", "rev-vdW-DF2": 1.84, "r²SCAN+rVV10": 2.0, "optB88-vdW": 1.85, "RPBE": 1.86}, {"member": "Pt(111)", "rev-vdW-DF2": 1.31, "r²SCAN+rVV10": 1.34, "optB88-vdW": 1.37, "RPBE": 1.4}, {"member": "PtSi(011)", "rev-vdW-DF2": 1.44, "r²SCAN+rVV10": 1.59, "optB88-vdW": 1.36, "RPBE": 1.19}, {"member": "Rh(111)", "rev-vdW-DF2": 1.18, "r²SCAN+rVV10": 1.23, "optB88-vdW": 1.22, "RPBE": 1.18}, {"member": "RhAl(110)", "note": "Further bonds part past its top.", "rev-vdW-DF2": 1.53, "r²SCAN+rVV10": 1.63, "optB88-vdW": 1.52, "RPBE": 1.36}, {"member": "Ru(0001)", "rev-vdW-DF2": 1.26, "r²SCAN+rVV10": 1.31, "optB88-vdW": 1.3, "RPBE": 1.27}, {"member": "Ru(10-11)", "rev-vdW-DF2": 1.15, "r²SCAN+rVV10": 1.18, "optB88-vdW": 1.19, "RPBE": 1.18}, {"member": "Ru(10-15)", "rev-vdW-DF2": 1.03, "r²SCAN+rVV10": 1.07, "optB88-vdW": 1.04, "RPBE": 1.1}, {"member": "RuAl(100)", "rev-vdW-DF2": 1.76, "r²SCAN+rVV10": 1.79, "optB88-vdW": 1.81, "RPBE": 1.83}, {"member": "RuAl(110)", "rev-vdW-DF2": 1.21, "r²SCAN+rVV10": 1.25, "optB88-vdW": 1.26, "RPBE": 1.23}, {"member": "ScSi(010)", "rev-vdW-DF2": 1.48, "r²SCAN+rVV10": 1.61, "optB88-vdW": 1.45, "RPBE": 1.34}, {"member": "TaSi₂(10-12)", "note": "The top moves an atom of the slab by 1.16 Å, so it doesn't simply lie on the face as that was cut.", "rev-vdW-DF2": 1.08, "r²SCAN+rVV10": 1.16, "optB88-vdW": 1.06, "RPBE": 1.13}, {"member": "TiN(100)", "rev-vdW-DF2": 1.56, "r²SCAN+rVV10": 1.59, "optB88-vdW": 1.61, "RPBE": 1.54}, {"member": "TiSi(210)", "rev-vdW-DF2": 1.25, "r²SCAN+rVV10": 1.34, "optB88-vdW": 1.34, "RPBE": 1.35}, {"member": "Ti₅Si₃(0001)", "note": "CHNH* has no spin in r²SCAN+rVV10, which would make the slab a stronger magnet. Its energy includes rev-vdW-DF2's change with spin less the clean slab's, of -0.01 eV. CHNH* had the program's warning on its electronic state: unconfirmed state. HCN* has no spin in r²SCAN+rVV10, which would make the slab a stronger magnet. Its energy includes rev-vdW-DF2's change with spin less the clean slab's, of -0.01 eV. HCN* had the program's warning on its electronic state: unconfirmed state. H* has no spin in r²SCAN+rVV10, which would make the slab a stronger magnet. Its energy includes rev-vdW-DF2's change with spin less the clean slab's, of -0.03 eV. H* had the program's warning on its electronic state: changed order, unconfirmed state. The top has no spin in r²SCAN+rVV10, which would make the slab a stronger magnet. Its energy includes rev-vdW-DF2's change with spin less the clean slab's, of -0.01 eV. The top had the program's warning on its electronic state: unconfirmed state.", "rev-vdW-DF2": 0.75, "r²SCAN+rVV10": 0.79, "optB88-vdW": 0.8, "RPBE": 0.8}, {"member": "W(110)", "rev-vdW-DF2": 1.0, "r²SCAN+rVV10": 1.07, "optB88-vdW": 1.03, "RPBE": 1.0}, {"member": "ZrSi₂(021)", "rev-vdW-DF2": 1.16, "r²SCAN+rVV10": 1.21, "optB88-vdW": 1.22, "RPBE": 1.29}, {"member": "hexagonal MoSi₂(10-11)", "rev-vdW-DF2": 1.27, "r²SCAN+rVV10": 1.27, "optB88-vdW": 1.34, "RPBE": 1.21}, {"member": "tetragonal MoSi₂(110)", "rev-vdW-DF2": 1.35, "r²SCAN+rVV10": 1.43, "optB88-vdW": 1.37, "RPBE": 1.32}, {"member": "tetragonal MoSi₂(112)", "note": "HCN* moves distant atoms of the slab by up to 0.58 Å, so its energy may include a change of the face itself.", "rev-vdW-DF2": 1.03, "r²SCAN+rVV10": 1.09, "optB88-vdW": 1.0, "RPBE": 0.95}, {"member": "tetragonal WSi₂(112)", "note": "HCN* moves distant atoms of the slab by up to 0.54 Å, so its energy may include a change of the face itself.", "rev-vdW-DF2": 1.04, "r²SCAN+rVV10": 1.13, "optB88-vdW": 1.01, "RPBE": 1.01}, {"member": "β-Mo₂N(001)", "rev-vdW-DF2": 1.11, "r²SCAN+rVV10": 1.17, "optB88-vdW": 1.13, "RPBE": 1.14}, {"member": "γ-TiAl(110)", "rev-vdW-DF2": 0.45, "r²SCAN+rVV10": 0.53, "optB88-vdW": 0.45, "RPBE": 0.5}, {"member": "δ-Ni₂Si(100)", "rev-vdW-DF2": 1.42, "r²SCAN+rVV10": 1.44, "optB88-vdW": 1.5, "RPBE": 1.44}, {"member": "ε-TaN(10-11)", "rev-vdW-DF2": 1.15, "r²SCAN+rVV10": 1.21, "optB88-vdW": 1.22, "RPBE": 1.15}, {"member": "η₂-CuAl(001)", "rev-vdW-DF2": 1.7, "r²SCAN+rVV10": 1.88, "optB88-vdW": 1.7, "RPBE": 1.78}, {"member": "θ-CuAl₂(001)", "note": "HCN* moves distant atoms of the slab by up to 0.57 Å, so its energy may include a change of the face itself.", "rev-vdW-DF2": 1.65, "r²SCAN+rVV10": 1.85, "optB88-vdW": 1.58, "RPBE": 1.66}, {"member": "θ-CuAl₂(101)", "rev-vdW-DF2": 1.32, "r²SCAN+rVV10": 1.39, "optB88-vdW": 1.32, "RPBE": 1.38}], "agreement": {"margin": 0.05, "all methods but RPBE": {"on_each_member's_sign": {"agree": 60, "disagree": 0}, "on_each_pair's_order": {"agree": 1382, "disagree": 26, "too_close_to_tell": 362}}, "all methods": {"on_each_member's_sign": {"agree": 60, "disagree": 0}, "on_each_pair's_order": {"agree": 1272, "disagree": 107, "too_close_to_tell": 391}}, "r²SCAN+rVV10 against rev-vdW-DF2": {"on_each_member's_sign": {"agree": 60, "disagree": 0}, "on_each_pair's_order": {"agree": 1461, "disagree": 7, "too_close_to_tell": 302}, "mean_difference": 0.0763, "mean_absolute_difference_as_percent_of_the_mean_size": 6.2, "mean_absolute_difference_in_changes_between_members_as_percent_of_their_mean_size": 18.4}, "optB88-vdW against rev-vdW-DF2": {"on_each_member's_sign": {"agree": 60, "disagree": 0}, "on_each_pair's_order": {"agree": 1458, "disagree": 2, "too_close_to_tell": 310}, "mean_difference": 0.0258, "mean_absolute_difference_as_percent_of_the_mean_size": 2.9, "mean_absolute_difference_in_changes_between_members_as_percent_of_their_mean_size": 14.8}, "RPBE against rev-vdW-DF2": {"on_each_member's_sign": {"agree": 60, "disagree": 0}, "on_each_pair's_order": {"agree": 1359, "disagree": 61, "too_close_to_tell": 350}, "mean_difference": 0.0352, "mean_absolute_difference_as_percent_of_the_mean_size": 5.6, "mean_absolute_difference_in_changes_between_members_as_percent_of_their_mean_size": 33.4}}}]}